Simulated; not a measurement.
{"formula": "Mo5Si3", "space_group": "I4/mcm", "property": "relaxed structure and ground state", "method": {"name": "rev-vdW-DF2", "program": "VASP 6.6.1", "in_general": "The crystal is relaxed with density functional theory in VASP, a plane-wave PAW code, using rev-vdW-DF2, a nonlocal van der Waals functional, with spin. DFT starts from a learned potential's guess (PET-MAD or PET-OMat) where that lies near the starting structure, and from the starting structure too where the guess goes far. A few collinear magnetic orders are tried wherever a moment survives, and the relaxation keeps the starting symmetry unless such an order lowers it. All this is at 0 K, for perfectly ordered crystals, without zero-point energy, spin–orbit coupling or a Hubbard U. VASP gives the energies, forces and stresses, and our own optimiser moves the atoms and the cell, with the stress corrected for the finite cutoff."}, "values": {"volume_Å3_per_atom": 14.29, "density_g_per_cm3": 8.19, "formation_energy_eV_per_atom": -0.377, "band_gap_eV": 0.0, "magnetic_order": "none"}, "structure": {"cell": {"a": 9.661, "c": 4.901}, "sites": [["Mo", "4b", 0, 0.5, 0.25], ["Mo", "16k", 0.0766, 0.2246, 0], ["Si", "4a", 0, 0, 0.25], ["Si", "8h", 0.1674, 0.6674, 0]], "relaxed_in": "rev-vdW-DF2", "starting_structure": "a measured one from the Crystallography Open Database", "before_relaxation": {"space_group": "I4/mcm", "cell": {"a": 9.62, "c": 4.9}, "sites": [["Mo", "4b", 0, 0.5, 0.25], ["Mo", "16k", 0.074, 0.223, 0], ["Si", "4a", 0, 0, 0.25], ["Si", "8h", 0.17, 0.67, 0]]}}, "measured": ["Measured at an unlisted temperature: a = 9.620 Å and c = 4.900 Å (Acta Chemica Scandinavica 9, 1107, 1955; COD 1537674). The relaxed volume is 0.9% larger. In the measured cell, the relaxed fractional coordinates put every atom within 0.04 Å of its measured place."], "notes_on_the_results": {"notes": ["Relaxed Mo₅Si₃: space group I4/mcm, 16 atoms in the primitive cell, 14.29 Å³ per atom, 8.19 g/cm³", "Neighbours: Mo1 has 10 Mo (2 at 2.45 and 8 at 3.02 Å) and 4 Si at 2.59 Å. Mo2 has 6 Si at 2.53 to 2.80 Å and 9 Mo at 2.72 to 3.24 Å. Si1 has 2 Si at 2.45 Å and 8 Mo at 2.60 Å. Si2 has 10 Mo at 2.53 to 2.80 Å.", "Formation energy: −0.377 eV per atom, from bcc Mo (space group Im-3m) and Si (space group Fd-3m).", "Magnetism: no moments. No lower state came from starting with parallel spins.", "Band gap (rev-vdW-DF2): none, so it is a metal. The density of states at the Fermi level, averaged over about 0.1 eV, is 0.54 per eV per atom."]}, "run_times": {"this_calculation": ["The learned potential PET-MAD, first guess at the structure, which DFT may not use (16 atoms): 11 s on 4 vCPUs (AMD EPYC).", "VASP, rev-vdW-DF2 single point, 4 runs (16 atoms): from 48 s (24 k-points, spin-polarised, light settings) to 5.6 min (192 k-points) on 32 vCPUs, summing to 9.7 min.", "The learned potential PET-OMat, finite-difference Hessian to precondition DFT's relaxation, 2 runs (16 atoms): 10 to 11 s each on 4 vCPUs (AMD EPYC).", "VASP, rev-vdW-DF2 relaxation, 2 runs (16 atoms): 3.5 min (81 k-points, 4 steps) and 3.9 min (192 k-points, 3 steps) on 32 vCPUs (Intel Xeon).", "VASP, rev-vdW-DF2 single point with band energies (16 atoms, 192 k-points, bands at 82 k-points): 2.9 min on 32 vCPUs (Intel Xeon).", "Together these used 11 vCPU-hours."]}}